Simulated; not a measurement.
{"title": "Dissociative adsorption, on bare anatase TiO₂(101): Ta(NMe₂)₅ dissociates at its bond to NMe₂", "sort": "dissociative adsorption", "process": "Steps of this sort occur in chemical vapour and atomic layer deposition. These molecules and this surface are one of many combinations that were calculated for comparison, and need not be a working process.", "equation": "Ta(NMe₂)₅ → Ta(NMe₂)₄* + NMe₂*", "notation": "A star marks what is bound to the surface. NMe₂ is dimethylamido.", "surface": "bare anatase TiO₂(101)", "molecules": ["Ta(NMe₂)₅, pentakis(dimethylamido)tantalum (PDMAT)"], "series": [{"series": "on several surfaces: Ta(NMe₂)₅ dissociates at its bond to NMe₂", "what_changes": "the surface", "here": "bare anatase TiO₂(101)"}], "method": {"slab": "The slab was cut from the bulk crystal, with 4 corrugated layers, of which the lowest is held. Its back is bare and relaxed. The cell has r²SCAN+rVV10's own lattice constants. For this record DFT relaxed all but the 36 held atoms of the slab's 144 (Ti₄₈O₉₆), in a periodic cell of 11.33 by 10.25 Å at 90° (1.16 nm²) that is 32.5 Å high.", "dft": "Plane-wave PAW DFT in our DFT code, with a cutoff of 540 eV (around which the plane waves fade out), the Γ point alone, Gaussian smearing of 0.01 eV and a dipole correction. Each gas is one molecule in a box, at the same cutoff. Structures were converged on r²SCAN+rVV10's own forces, to 0.03 eV/Å unless a doubt says otherwise, by our optimiser, in which a learned potential only chooses the next point. Each energy is then a single point with a search for lower electronic states, magnetic ones included. The values in HSE06-D3(BJ), rev-vdW-DF2 and RPBE are such single points on r²SCAN+rVV10's structures, and not those methods' own minima or saddles. RPBE has no dispersion term, so can put a state that dispersion binds, as it does a large adsorbed molecule, far too high.", "search": "Paths were searched with the potential PET-MAD (PET-MAD-S 1.6, learned from r²SCAN without spin), with D3(BJ) added. From 10 choices of reacting atoms it relaxed 224 poses with the bonds half made, tried to climb from 35 of them to saddles, and drove the bonds from 20 other starts, and found 17 paths, repeats included. The choices were of these sorts: with the molecule's Ta brought to an O atom bonded to two Ti, and its N to a Ti atom bonded to five O, across the bond between those; with the molecule's Ta brought to an O atom bonded to two Ti, and its N to a Ti atom bonded to five O; with the molecule's Ta brought to an O atom bonded to three Ti, and its N to a Ti atom bonded to five O, across the bond between those; with the molecule's Ta brought to an O atom bonded to three Ti, and its N to a Ti atom bonded to five O. A second learned potential made 160 further searches for saddles and relaxed 200 poses of the adsorbed gas. The path that is given began as the second potential's proposal. 3 of the lowest paths were then tried in DFT. The record gives one that runs downhill from the gas if there is one, and otherwise the lowest, preferring those without side reactions. Each saddle has a negative curvature in DFT, and was followed down on both sides. A lower path, or another reaction altogether, may exist. Any barrier between the gas and the path's start wasn't searched for in DFT.", "zero_point_terms": "They are harmonic, from the vibrations of 17 atoms at and around the reacting bonds, with all the others held. Each is for r²SCAN+rVV10's own states, and needn't suit a method whose value is between others. None is given for a value whose free molecule isn't wholly among those atoms.", "warnings": "The optimiser's points go through the program's interface for dynamics, which can warn of a trajectory's energy whenever the search jumps to an unrelated structure. A real change of electronic state at a given structure shows against its single point, and is then listed as a doubt."}, "known_errors": ["This sort of step missed our check against measurements. Against 2 measured activation energies of water's and methanol's sticking on Si(001), with zero-point terms added, r²SCAN+rVV10 was off by 0.45 eV on average (123% of their mean size), and too low in each. On the same structures the error was 0.27 eV (74%) in HSE06-D3(BJ), 0.33 eV (92%) in rev-vdW-DF2, 0.15 eV (40%) in RPBE. An apparent activation energy of sticking is only a rough measure of the saddle's energy from the gas. No precursor was checked.", "In 97 random steps of this kind, searched with one potential, a second search with twice the tries found a path more than 0.1 eV lower, or one with no barrier, in 16, where barriers averaged 0.9 eV. Three slower ones hadn't ended, and neither search can find a mechanism that wasn't among its routes.", "On our structures, mostly of non-metals, VASP's single points repeated 133 of r²SCAN+rVV10's barriers to 0.008 eV on average (1% of their mean size), and 159 reaction energies to 0.012 eV (1%). A finer k-mesh moved such values by under 0.01 eV on average (under 1%), and by 0.17 eV at most.", "Energies are electronic ones, extrapolated to no smearing, with no zero-point, thermal or entropy terms and no spin–orbit coupling. They hold for this slab and coverage, and the slab's size wasn't varied for this case."], "doubts": ["Some of these results are doubtful; see the notes after them."], "reacting_bonds": {"site_and_mechanism": "with the molecule's Ta brought to an O atom bonded to two Ti, and its N to a Ti atom bonded to five O", "bonds_to_form": ["Ta145–O139", "N156–Ti135"], "bonds_to_break": ["Ta145–N156"]}, "outcome": "One saddle was found on the path.", "values": [{"quantity": "barrier"}, {"quantity": "saddle's energy from the gas"}, {"quantity": "reverse barrier"}, {"quantity": "largest rise"}, {"quantity": "adsorption energy", "definition": "The energy of the path's start less that of the reactants apart. It's negative where the gas binds, before it reacts. Only places near the reacting sites were searched.", "eV": {"r²SCAN+rVV10": -1.52, "HSE06-D3(BJ)": -1.75, "rev-vdW-DF2": -1.05, "RPBE": 1.8}, "agreement": "The slab's 3 methods with dispersion agree on the sign, and span 0.70 eV, or 46% of r²SCAN+rVV10's value. RPBE, without dispersion, has the opposite sign to r²SCAN+rVV10."}, {"quantity": "reaction energy", "definition": "The energy of the path's end less that of the reactants apart. It's negative where the step releases energy. The product is the minimum in which this path ends, and may not be the lowest.", "eV": {"r²SCAN+rVV10": -1.58, "HSE06-D3(BJ)": -1.92, "rev-vdW-DF2": -1.3, "RPBE": 0.64}, "agreement": "The slab's 3 methods with dispersion agree on the sign, and span 0.62 eV, or 39% of r²SCAN+rVV10's value. RPBE, without dispersion, has the opposite sign to r²SCAN+rVV10."}, {"quantity": "reaction energy to the lowest product found", "definition": "The same equation's energy, to the lowest product of a separate search over sites and conformers, which a learned potential proposed and DFT relaxed. No path to that product was calculated. This case's series take this value. Its route or site, before it relaxed: with the molecule's Ta brought to an O atom bonded to two Ti, and its N to a Ti atom bonded to five O. In it Ti135 is bonded to O141, N147, O131, O129, O122 and O111; O139 is bonded to Ti115, Ta145 and Ti133; Ta145 is bonded to O139, O142, N156, N165, N174, N183 and O127; N147 is bonded to C146, C148 and Ti135. It's the lower of the two in r²SCAN+rVV10, but in RPBE the product of the plain reaction energy lies lower.", "eV": {"r²SCAN+rVV10": -2.68, "HSE06-D3(BJ)": -2.98, "rev-vdW-DF2": -2.02, "RPBE": 1.68}, "agreement": "The slab's 3 methods with dispersion agree on the sign, and span 0.96 eV, or 36% of r²SCAN+rVV10's value. RPBE, without dispersion, has the opposite sign to r²SCAN+rVV10."}], "notes": ["No rate is given, since the barrier or the vibrations that were calculated don't support one."], "states": {"about": "All of these are r²SCAN+rVV10's, unless a key names another method. An atom's number is its place in the cell, and a bonded neighbour is any atom within about 1.3 times the sum of the covalent radii, which at a saddle can be a mere contact. Energies count from the surface before the step, with any arriving gas far away. An imaginary wavenumber is from DFT's curvature along a direction that the optimiser's model gave, so its size is a lower limit. A slab's gap and edges are those of the whole thin slab at its k-points, surface states and underside included, so they aren't the material's own. Where a molecule has no bound empty level, its LUMO is a state of its box. The dipole is the whole cell's, and is positive where its positive end is on top.", "in_order": [{"state": "the surface before the step", "is": "a minimum", "bonded_neighbours_Å": {"Ti135": "O111 1.77, O141 1.82, O129 1.97, O131 1.97, O122 2.03", "O139": "Ti133 1.82, Ti115 1.83"}, "bader_charges_e": {"Ti135": 2.29, "O139": -1.04}, "gap_eV": {"r²SCAN+rVV10": 2.89, "HSE06-D3(BJ)": 4.03}, "band_edges_from_the_vacuum_eV": {"r²SCAN+rVV10": {"highest_filled": -7.85, "lowest_empty": -4.96}, "HSE06-D3(BJ)": {"highest_filled": -8.58, "lowest_empty": -4.55}}, "dipole_e_Å": 0.0}, {"state": "the arriving gas", "is": "a molecule of TaC₁₀H₃₀N₅", "lengths_Å": {"Ta145–N156": 2.04}, "bonded_neighbours_Å": {"Ta145": "N174 1.98, N183 2.03, N147 2.03, N156 2.04, N165 2.04", "N156": "C157 1.45, C155 1.45, Ta145 2.04"}, "bader_charges_e": {"Ta145": 2.64, "N156": -1.21}, "homo_lumo_gap_eV": {"r²SCAN+rVV10": 3.62, "HSE06-D3(BJ)": 4.46}}, {"state": "the path's start", "is": "a minimum", "energy_eV": -1.52, "lengths_Å": {"Ta145–O139": 2.26, "N156–Ti135": 3.98, "Ta145–N156": 2.01}, "bonded_neighbours_Å": {"Ti135": "O111 1.79, O141 1.83, O129 1.95, O131 1.97, O122 2.03", "O139": "Ti115 1.88, Ti133 1.97, Ta145 2.26", "Ta145": "N156 2.01, N174 2.02, N183 2.06, N147 2.09, N165 2.34, O139 2.26", "N156": "C157 1.44, C155 1.45, Ta145 2.01"}, "bader_charges_e": {"Ti135": 2.29, "O139": -1.2, "Ta145": 2.71, "N156": -1.21, "sum over the atoms from the gas": 0.22}, "gap_eV": {"r²SCAN+rVV10": 0.45, "HSE06-D3(BJ)": 1.33}, "dipole_e_Å": 0.64, "other_bonds_since_the_reactants": "Ti133–N165 formed"}, {"state": "the saddle", "is": "a saddle", "energy_eV": -0.85, "lengths_Å": {"Ta145–O139": 2.06, "N156–Ti135": 2.1, "Ta145–N156": 2.98}, "angles_deg": {"N156–Ta145–O139": 77, "Ta145–N156–Ti135": 124}, "imaginary_wavenumber_per_cm": 51, "bonded_neighbours_Å": {"Ti135": "O141 1.85, O129 1.96, O131 1.97, O122 2.04, O111 2.11, N156 2.10", "O139": "Ti115 1.97, Ti133 2.00, Ta145 2.06", "Ta145": "N183 2.04, N174 2.05, N147 2.07, N165 2.13, O139 2.06", "N156": "C157 1.47, C155 1.47, Ti135 2.10"}, "bader_charges_e": {"Ti135": 2.32, "O139": -1.24, "Ta145": 2.67, "N156": -1.17, "sum over the atoms from the gas": 0.27}, "gap_eV": {"r²SCAN+rVV10": 1.24, "HSE06-D3(BJ)": 2.16}, "dipole_e_Å": 0.91, "other_bonds_since_the_reactants": "Ti133–N165 formed"}, {"state": "the path's end", "is": "a minimum", "energy_eV": -1.58, "lengths_Å": {"Ta145–O139": 2.06, "N156–Ti135": 1.91, "Ta145–N156": 4.95}, "bonded_neighbours_Å": {"Ti135": "O141 1.83, O131 2.02, O129 2.02, O122 2.09, O111 2.25, N156 1.91", "O139": "Ti133 1.76, Ta145 2.06", "Ta145": "N165 1.95, N147 2.01, N183 2.01, N174 2.03, O139 2.06", "N156": "C155 1.45, C157 1.45, Ti135 1.91"}, "bader_charges_e": {"Ti135": 2.27, "O139": -1.16, "Ta145": 2.67, "N156": -1.15, "sum over the atoms from the gas": 0.4}, "gap_eV": {"r²SCAN+rVV10": 0.88, "HSE06-D3(BJ)": 1.79}, "dipole_e_Å": 0.7, "other_bonds_since_the_reactants": "O111–Ti135 and Ti115–O139 parted"}]}, "structures": {"about": "Positions in Å of the reacting groups and the atoms that hold them, with the vacuum along +z. The slab is periodic in its plane, so two bonded atoms may be printed a cell apart. The minima and saddles are r²SCAN+rVV10's.", "the path's start": "O111 3.77 7.11 16.41; Ti115 1.92 3.78 17.45; O122 3.79 4.21 17.38; O129 1.91 5.69 18.15; O131 5.69 5.67 18.10; Ti133 1.88 0.94 18.23; Ti135 3.79 6.17 17.92; O139 2.03 2.75 19.02; O141 3.84 7.79 18.76; Ta145 2.16 2.56 21.27; C146 4.91 2.55 22.52; N147 4.13 1.90 21.47; C148 4.96 0.80 21.00; H149 5.85 2.95 22.11; H150 4.36 3.35 23.00; H151 5.20 1.82 23.30; H152 4.55 0.33 20.12; H153 5.07 0.01 21.77; H154 5.98 1.15 20.79; C155 2.46 5.46 22.32; N156 2.89 4.43 21.39; C157 4.04 4.89 20.66; H158 2.26 6.41 21.79; H159 3.25 5.67 23.05; H160 1.57 5.17 22.85; H161 4.38 4.14 19.94; H162 4.89 5.13 21.32; H163 3.81 5.86 20.17; C164 2.15 -0.78 20.71; N165 1.54 0.51 20.32; C166 0.12 0.37 20.71; H167 3.21 -0.82 20.48; H168 1.66 -1.60 20.18; H169 2.02 -0.94 21.78; H170 -0.30 -0.55 20.29; H171 -0.46 1.23 20.39; H172 0.05 0.29 21.80; C173 1.20 2.72 24.24; N174 1.90 2.01 23.19; C175 2.52 0.84 23.78; H176 0.71 3.61 23.87; H177 1.91 3.02 25.02; H178 0.44 2.09 24.73; H179 1.76 0.12 24.11; H180 3.18 0.34 23.07; H181 3.11 1.11 24.66; C182 -0.05 4.65 20.75; N183 0.29 3.39 21.40; C184 -0.90 2.95 22.11; H185 0.81 5.04 20.20; H186 -0.90 4.50 20.07; H187 -0.36 5.41 21.48; H188 -1.27 3.74 22.79; H189 -1.71 2.75 21.39; H190 -0.72 2.05 22.69", "the saddle": "O111 3.77 7.15 16.52; Ti115 1.94 3.89 17.28; O122 3.80 4.28 17.33; O129 1.88 5.71 18.09; O131 5.71 5.66 18.16; Ti133 1.90 1.01 18.10; Ti135 3.79 6.06 18.33; O139 2.12 2.82 18.93; O141 3.84 7.82 18.89; Ta145 2.56 2.61 20.93; C146 5.41 2.42 22.12; N147 4.47 1.83 21.16; C148 5.17 0.64 20.69; H149 6.28 2.79 21.58; H150 4.96 3.24 22.67; H151 5.76 1.67 22.83; H152 4.64 0.11 19.91; H153 5.33 -0.07 21.52; H154 6.18 0.91 20.35; C155 2.80 6.25 21.05; N156 3.63 5.31 20.28; C157 4.96 5.33 20.92; H158 3.35 7.18 21.23; H159 2.54 5.83 22.03; H160 1.89 6.51 20.52; H161 5.60 4.55 20.49; H162 4.87 5.16 22.00; H163 5.45 6.31 20.79; C164 2.17 -0.56 20.91; N165 1.65 0.74 20.46; C166 0.21 0.70 20.80; H167 3.23 -0.68 20.72; H168 1.65 -1.36 20.37; H169 1.99 -0.70 21.98; H170 -0.23 -0.22 20.42; H171 -0.32 1.56 20.39; H172 0.09 0.70 21.89; C173 2.40 3.70 23.90; N174 2.68 2.61 22.97; C175 3.15 1.48 23.75; H176 1.95 4.55 23.39; H177 3.34 4.03 24.37; H178 1.73 3.39 24.71; H179 2.33 1.09 24.37; H180 3.50 0.67 23.11; H181 3.96 1.77 24.44; C182 0.16 4.53 20.55; N183 0.81 3.54 21.39; C184 -0.09 3.30 22.51; H185 0.83 4.82 19.75; H186 -0.77 4.12 20.13; H187 -0.10 5.43 21.13; H188 -0.27 4.21 23.09; H189 -1.06 2.98 22.12; H190 0.29 2.52 23.17", "the path's end": "O111 3.78 7.13 16.51; Ti115 1.92 4.06 17.09; O122 3.75 4.21 17.56; O129 1.83 5.73 18.11; O131 5.73 5.63 18.17; Ti133 1.91 0.95 18.06; Ti135 3.79 6.07 18.49; O139 1.88 1.74 19.63; O141 3.80 7.86 18.91; Ta145 1.28 1.48 21.58; C146 4.00 1.60 23.12; N147 3.18 1.05 22.06; C148 4.02 0.27 21.15; H149 4.83 2.20 22.72; H150 3.41 2.23 23.78; H151 4.45 0.79 23.72; H152 3.44 -0.27 20.41; H153 4.59 -0.47 21.73; H154 4.74 0.92 20.62; C155 3.85 6.48 21.45; N156 3.79 5.56 20.33; C157 3.92 4.20 20.79; H158 4.79 6.33 22.01; H159 3.02 6.28 22.15; H160 3.80 7.50 21.11; H161 3.75 3.47 19.99; H162 3.22 4.00 21.61; H163 4.93 4.02 21.18; C164 0.91 -1.53 21.74; N165 0.35 -0.23 21.43; C166 -1.08 -0.28 21.14; H167 1.96 -1.43 22.04; H168 0.85 -2.19 20.87; H169 0.36 -2.00 22.57; H170 -1.28 -1.00 20.34; H171 -1.45 0.70 20.84; H172 -1.65 -0.60 22.03; C173 0.89 3.10 24.25; N174 0.99 1.83 23.56; C175 1.10 0.76 24.53; H176 0.87 3.93 23.54; H177 1.75 3.26 24.93; H178 -0.01 3.15 24.88; H179 0.21 0.73 25.18; H180 1.18 -0.21 24.03; H181 1.98 0.88 25.17; C182 0.49 4.34 20.67; N183 0.12 3.10 21.30; C184 -1.18 3.22 21.94; H185 1.41 4.24 20.10; H186 -0.32 4.67 20.00; H187 0.64 5.15 21.41; H188 -1.23 4.11 22.59; H189 -1.96 3.32 21.18; H190 -1.40 2.35 22.56"}, "notes_on_the_results": {"doubts": ["In the saddle the molecule comes within 2.4 Å of its periodic image, so the values are those of a crowded layer."]}, "run_times": ["search for the step's paths with the learned potential PET-MAD and D3(BJ) (190 atoms): 12,659 s on 16 vCPUs (AMD EPYC).", "first guesses at the step's saddles with the learned potential PET-MAD and D3(BJ) (190 atoms): 1,249 s on 16 vCPUs (AMD EPYC).", "searches for saddles and their ends with a learned potential, and not DFT, 3 runs (190 atoms): 36 to 559 s each on one shared H100.", "turning groups about their bonds, with no energies: 3 s on 4 vCPUs (AMD EPYC).", "relaxations with a learned potential, and not DFT, 2 runs (190 atoms): 46 to 52 s each on one shared H100.", "checks of the proposed structures with the learned potential PET-MAD and D3(BJ), 2 runs (190 atoms): 33 to 666 s each on 8 vCPUs (AMD EPYC, Intel Xeon).", "r²SCAN+rVV10 relaxation in our DFT code, with the learned potential PET-MAD choosing the steps, 8 runs (144 to 190 atoms): 72 to 294 s each on 16 vCPUs (AMD EPYC, Intel Xeon).", "r²SCAN+rVV10 single point in our DFT code, with a search for lower electronic states, 11 runs (144 to 190 atoms): 159 to 845 s each on 16 vCPUs (AMD EPYC, AMD EPYC 9755, Intel Xeon, Intel Xeon 6975P-C).", "r²SCAN+rVV10 relaxation of a molecule in our DFT code, with the learned potential PET-MAD choosing the steps (46 atoms): 52 s on 16 vCPUs (AMD EPYC).", "r²SCAN+rVV10 single point of a molecule in our DFT code, with a search for lower electronic states (46 atoms): 48 s on 16 vCPUs (AMD EPYC).", "r²SCAN+rVV10 search for saddles and their ends in our DFT code, with the learned potential PET-MAD choosing the steps (190 atoms): 6,344 s on 16 vCPUs (Intel Xeon).", "search for the lowest product with the learned potential PET-MAD and D3(BJ) (190 atoms): 1,134 s on 16 vCPUs (AMD EPYC).", "rev-vdW-DF2 single point in our DFT code, with a search for lower electronic states, 2 runs (144 to 190 atoms): 75 to 80 s each on 16 vCPUs (AMD EPYC).", "RPBE single point in our DFT code, with a search for lower electronic states, 2 runs (144 to 190 atoms): 63 to 70 s each on 16 vCPUs (AMD EPYC).", "HSE06-D3(BJ) single point in our DFT code, with a search for lower electronic states (190 atoms): 24 s on one H100.", "ωB97M-V single point in our DFT code, with a search for lower electronic states (190 atoms): 53 s on one H100.", "rev-vdW-DF2 single point of a molecule in our DFT code, with a search for lower electronic states (46 atoms): 31 s on 16 vCPUs (AMD EPYC).", "RPBE single point of a molecule in our DFT code, with a search for lower electronic states (46 atoms): 21 s on 16 vCPUs (AMD EPYC).", "HSE06-D3(BJ) single point of a molecule in our DFT code, with a search for lower electronic states (46 atoms): 11 s on one H200.", "HSE06-D3(BJ) single point in our DFT code, with a search for lower electronic states (144 atoms): 17 s on one H200.", "rev-vdW-DF2 single points on 3 structures in our DFT code, with a search for lower electronic states (190 atoms): 236 s on 16 vCPUs (AMD EPYC).", "RPBE single points on 3 structures in our DFT code, with a search for lower electronic states (190 atoms): 158 s on 16 vCPUs (AMD EPYC).", "HSE06-D3(BJ) single points on 3 structures in our DFT code, with a search for lower electronic states (190 atoms): 74 s on one H100.", "r²SCAN+rVV10 force constants by finite differences in our DFT code, 5 runs (46 to 190 atoms): 647 to 1,554 s each on 16 vCPUs (AMD EPYC, Intel Xeon)."]}